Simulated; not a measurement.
{"step": "SiO* → O* + Si*", "covered_by": "Si*, 16 in the cell, or 15.7 a nm²", "face": "Ru(0001)", "about": "Part of a network of reactions for the thermal atomic layer deposition of Ru on itself. The slab was cut from the crystal at rev-vdW-DF2's lattice (a = 2.711, c = 4.276 Å), and is 6.4 Å thick, with its lowest 50% of atoms held. In rev-vdW-DF2's tests of this slab with Cl, CO and an adatom, a finer k-mesh than the energies' moved an energy of adsorption by up to 0.01 eV (0.5%), a wider cell (where the site was the same) by 0.01 eV (0.6%), and more held layers by 0.07 eV (3.3%), where the percentages are of those energies' mean size.", "method": "Plane-wave PAW DFT in our DFT code. rev-vdW-DF2 made the structures and vibrations, from starts that learned potentials proposed, and r²SCAN+rVV10, optB88-vdW and RPBE are single points on those structures. optB88-vdW is close kin to rev-vdW-DF2, so their agreement shows little. RPBE has no dispersion, so it binds large fragments too weakly, to the slab and to each other. A star marks what is adsorbed. Energies are electronic, with no zero-point energy unless they say so. PET-MAD ran with D3 dispersion. The slab is Ru64, with its lowest 32 atoms held, in a cell of 1.02 nm² by 22.5 Å, with a dipole correction. Its k-mesh is 2×2 shifted for structures and 3×3 shifted for energies, which are extrapolated from a Gaussian smearing of 0.2 eV. Each energy had a search for lower electronic states. rev-vdW-DF2's also tested for a magnet, and the other methods have spin only where it found one. In a bond or a structure the slab's atoms are marked (s) and the layer's (l), and z is from the slab's highest atom under the layer alone. Atoms count as bonded within 1.22 times the sum of their covalent radii plus 0.1 Å, and hollows of different stacking aren't told apart. Wavenumbers are with the slab held still, so by the reduced mass the stretch of a bond to one of its atoms is too low, by up to about half where that atom is much the lighter. The layer is held still too, so the stretch of a heavy atom's bond to one of its light atoms can be several times too low. The layer serves as the surface. Its atoms stay near their places in the lowest arrangement found in which all touch the slab, and none of the slab's moves by over about 1.8 Å. Each energy is taken against that layer alone. Whatever the equation names is added to the whole layer. Whether such a layer would form, or last at a process's temperature, isn't tested here. Each reactant and product is at its lowest found, in a cell of its own with the whole layer.", "the_layer_alone_in_rev-vdW-DF2": {"copies_by_their_bonds": {"Si to 3 Ru": 16}, "contacts_of_bonding_length_between_copies": {"Si–Si": 48}}, "search": "The learned potential PET-MAD began 18 scans and 40 guesses with the bonds half made, and refined the lowest. DFT tried 2 of its lowest paths, and a lower one may exist. Moves between sites are taken to be faster than the step.", "known_errors": ["Against 15 barriers of small molecules on Ru, Rh, Ir and NiAl, derived from measurements (three are those of functionals that match molecular beams, one of them RPBE), the mean absolute error was 0.41 eV (46% of the mean size) in rev-vdW-DF2, 0.50 (55%) in r²SCAN+rVV10, 0.35 (39%) in optB88-vdW and 0.16 (18%) in RPBE. On average rev-vdW-DF2 put the 7 from the gas 0.56 eV (77%) too low, the 5 splittings on the surface 0.29 eV (31%) too low and the 3 recombinations 0.28 eV (22%) too high. In rev-vdW-DF2, 29 differences between them of over 0.2 eV (0.87 on average) were 58% off, and 86% had the right sign. So rev-vdW-DF2 missed our pass mark (0.2 eV and 25%, with differences under 50% off and 85% right in sign). RPBE met it. Trends between faces are barely tested. No measured case had a halogen, a precursor or a large ligand, or was on Mo or a silicide.", "No measured case had B, Si, P, a bare cluster or a C–C scission, and the error in an energy of formation grows with each atom.", "That check is of clean faces. Among spectators only two values were checked, water's binding among O on Ru and CO's barrier to burning among O on Rh (with 0.44 of a layer, against the measured 0.5), and the mean absolute error was 0.18 eV (20% of the mean size) in rev-vdW-DF2, 0.33 (37%) in r²SCAN+rVV10, 0.18 (21%) in optB88-vdW and 0.27 (30%) in RPBE. These are too few for a pass.", "A lower arrangement may exist. A fragment that is no step's reactant has seldom had such a start.", "Of 161 random states and tops on covered faces, a search twice as long from another seed found one lower by over 0.1 eV for 29 (18%), by 1.12 eV at most, and only a higher one for 25. It found one for 1 of the 2 that had none.", "In 14 random cases with no spin in the narrower cells, VASP's r²SCAN+rVV10 gave the saddles' heights over their two ends within 0.008 eV of this program's on average (1.0% of their mean size), and 0.04 eV at worst."], "outcome": "In DFT a rough band between a minimum of the reactants and one of the products showed no saddle above both, so the top is the highest minimum on it.", "top_above_the_reactants_eV": {"covered": {"r²SCAN+rVV10": 0.83, "optB88-vdW": 0.9, "RPBE": 0.83}, "clean": {"rev-vdW-DF2": 0.57, "r²SCAN+rVV10": 0.72, "optB88-vdW": 0.59, "RPBE": 0.7}}, "top_above_the_free_molecule_eV": {"covered": {"r²SCAN+rVV10": -2.46, "optB88-vdW": -1.73, "RPBE": -1.22, "signs": "agree"}, "clean": {"rev-vdW-DF2": -2.21, "r²SCAN+rVV10": -2.57, "optB88-vdW": -2.09, "RPBE": -1.44}}, "top_above_the_products_eV": {"covered": {"r²SCAN+rVV10": 0.75, "optB88-vdW": 0.63, "RPBE": 0.57}, "clean": {"rev-vdW-DF2": 0.98, "r²SCAN+rVV10": 1.2, "optB88-vdW": 0.96, "RPBE": 0.94}}, "reaction_energy_eV": {"covered": {"rev-vdW-DF2": 0.27, "r²SCAN+rVV10": 0.08, "optB88-vdW": 0.27, "RPBE": 0.26, "range": "0.19 eV, 86% of their mean size (0.19 eV without RPBE)", "signs": "agree"}, "clean": {"rev-vdW-DF2": -0.41, "r²SCAN+rVV10": -0.49, "optB88-vdW": -0.37, "RPBE": -0.24}}, "rise_of_the_top_from_the_clean_face_eV": {"r²SCAN+rVV10": 0.11, "optB88-vdW": 0.36, "RPBE": 0.22, "signs": "agree"}, "rates": {"about": "By transition-state theory, at kT/h over the highest in free energy of the top and the two sides, with no tunnelling, diffusion or count of equivalent paths. Where two fragments meet, a constant is per site, and is to be multiplied by both coverages. The adsorbate's atoms vibrate harmonically on a rigid slab, with imaginary modes and those under 50 cm⁻¹ raised to that, which understates the entropy of what is loosely bound. They leave out the layer's own vibrations and the entropy of its arrangements.", "°C": [200, 300, 400], "forward": {"rev-vdW-DF2_zero_point_change_to_the_top_eV": -0.02, "rev-vdW-DF2_prefactor_over_the_top_at_300_°C_per_s": "3.5e+13", "log10_rate_constant_per_s": {"rev-vdW-DF2": [4.3, 6.0, 7.2], "r²SCAN+rVV10": [4.8, 6.4, 7.6], "optB88-vdW": [4.1, 5.8, 7.1], "RPBE": [4.8, 6.4, 7.6], "range": [0.7, 0.6, 0.5], "range_without_RPBE": [0.7, 0.6, 0.5]}}, "backward": {"rev-vdW-DF2_zero_point_change_to_the_top_eV": -0.01, "rev-vdW-DF2_prefactor_over_the_top_at_300_°C_per_s": "3.7e+13", "log10_rate_constant_per_s": {"rev-vdW-DF2": [7.2, 8.4, 9.2], "r²SCAN+rVV10": [5.6, 7.1, 8.1], "optB88-vdW": [6.9, 8.1, 9.0], "RPBE": [7.5, 8.6, 9.5], "range": [1.9, 1.5, 1.4], "range_without_RPBE": [1.6, 1.3, 1.1]}}, "from_the_gas": {"about": "Of an ideal gas that is trapped at every collision, and then either leaves or takes this step, on 15 sites a nm².", "collisions_per_site_and_s_at_10_Pa": [12000.0, 11000.0, 10000.0], "log10_chance_per_collision": {"rev-vdW-DF2": [0.0, 0.0, 0.0], "r²SCAN+rVV10": [0.0, 0.0, 0.0], "optB88-vdW": [0.0, 0.0, 0.0], "RPBE": [0.0, 0.0, 0.0], "range": [0.0, 0.0, 0.0], "range_without_RPBE": [0.0, 0.0, 0.0]}}}, "in_rev-vdW-DF2": {"apart": {"SiO*": "O to 1 Si; Si to 3 Si", "O*": "O to 2 Si", "Si*": "Si to 3 Si"}, "along_the_path": {"before": {"parting_O1–Si2_Å": 1.73, "bonded": "O to 1 Si; Si to 3 Si"}, "top": {"eV_against_the_top_on_the_structures_mesh": 0.0, "parting_O1–Si2_Å": 2.79, "bonded": "O to 1 Si; Si to 3 Si"}, "after": {"eV_against_the_top_on_the_structures_mesh": 0.0, "parting_O1–Si2_Å": 2.79, "bonded": "O to 1 Si; Si to 3 Si"}}, "at_the_top": {"bonds_to_the_slab_Å": {"O1–Si(l)": [1.57], "Si2–Si(l)": [2.4, 2.4, 2.42]}, "bader_charge_e": -0.92, "bader_charges_e": {"O1": -1.4, "Si2": 0.47}, "work_function_eV": {"the_layer_alone": 5.33, "with_it": 5.4}, "wavenumbers_cm-1": "128 135 195 244 268 813", "structure_Å": "O1 0.00 0.00 3.39; Si2 -2.41 1.40 3.55; Si(l) 0.29 -0.16 1.85; Si(l) -2.49 -0.40 1.96; Si(l) -3.98 2.31 1.95; Si(l) -0.90 2.37 1.96"}}, "notes": ["The equation's Si* is a further atom on the whole layer, which is often bound more weakly than the layer's own, and its coverage isn't the layer's."], "doubts": ["Some of these results are doubtful; see the notes after them."], "notes_on_the_results": {"doubts": ["The layer itself may not last. In rev-vdW-DF2 a structure of it in which a copy rose out of contact with the slab lay 0.62 eV lower, and was set aside."]}, "run_times": ["a search for a fragment's layers with the learned potential PET-MAD (86 atoms): 1,168 s on 16 vCPUs (AMD EPYC).", "anneals by molecular dynamics, and relaxations with a learned potential, and not DFT (80 atoms): 99 s on one shared H100.", "relaxations with a learned potential, and not DFT (80 atoms): 1 s on one shared H100.", "rev-vdW-DF2 relaxation of a slab in our DFT code, 5 runs (80 atoms): 40 to 70 s each on 16 vCPUs (AMD EPYC).", "rev-vdW-DF2 single point on a slab in our DFT code, with a search for lower electronic states, 3 runs (80 to 82 atoms): 19 to 373 s each on 16 vCPUs (AMD EPYC, Intel Xeon).", "a search for a fragment's poses with the learned potential PET-MAD (82 atoms): 230 s on 16 vCPUs (Intel Xeon).", "a search for a step's saddles with the learned potential PET-MAD (82 atoms): 722 s on 16 vCPUs (Intel Xeon).", "rev-vdW-DF2 search for a saddle and its ends in our DFT code, with the learned potential PET-MAD choosing the steps (82 atoms): 1,511 s on 16 vCPUs (AMD EPYC).", "r²SCAN+rVV10 single point on a slab in our DFT code, with a search for lower electronic states, 2 runs (80 to 82 atoms): 103 to 632 s each on 16 vCPUs (AMD EPYC, Intel Xeon).", "optB88-vdW single point on a slab in our DFT code, with a search for lower electronic states, 2 runs (80 to 82 atoms): 30 to 111 s each on 16 vCPUs (AMD EPYC, Intel Xeon).", "RPBE single point on a slab in our DFT code, with a search for lower electronic states, 2 runs (80 to 82 atoms): 25 to 74 s each on 16 vCPUs (AMD EPYC, Intel Xeon).", "rev-vdW-DF2 force constants of an adsorbate by finite differences in our DFT code (82 atoms): 451 s on 16 vCPUs (Intel Xeon)."]}